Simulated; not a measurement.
{"formula": "Tl2BiScS4", "space_group": "P2/m", "property": "refractive index and optical absorption", "method": {"name": "r²SCAN with spin–orbit coupling, by independent particles, with the shift that would give HSE06's gap without the coupling, and without excitons, local fields or phonons", "program": "dft", "known_error": "In our tests it missed 15 measured gaps of compounds of Tl, Pb or Bi by 0.4 eV on average, mostly too low, and eight refractive indices were 4% too high."}, "notes": ["Each transition is smeared by 0.1 eV, which limits how well an onset is placed.", "The remaining notes are on the crystal's structure and ground state.", "Without spin–orbit coupling, the gap in r²SCAN+rVV10 of a compound of Pb, Bi or Po can be far wider than the real one, as it is in PbTe and Bi₂Te₃.", "With spin–orbit coupling a gap in r²SCAN+rVV10 is usually too narrow, so it needn't be nearer the real one than the gap without."], "caution": "Some of these results are doubtful; see the notes after them.", "values": {"refractive_index_at_long_wavelengths": 3.34, "electronic_permittivity": 11.1, "refractive_index_at_589_nm": 3.98, "refractive_index_at_589_nm_by_polarisation": {"along b": 3.75, "at 50° from a": 4.1, "at 33° from c": 4.09}, "birefringence_at_long_wavelengths": 0.13, "birefringence_at_589_nm": 0.358, "abbe_number": null, "onset_of_direct_absorption_at_1_per_μm_eV": 1.32, "onset_above_band_gap_eV": 0.62, "onset_of_direct_absorption_at_10_per_μm_eV": 1.97, "direct_absorption_at_589_nm_per_μm": 12, "efficiency_of_an_ideal_solar_cell_0.5_μm_thick_by_direct_absorption_percent": 13.4}, "structure": {"cell": {"a": 6.872, "b": 3.921, "c": 7.717, "beta": 106.79}, "sites": [["Tl", "1a", 0, 0, 0], ["Tl", "1e", 0.5, 0.5, 0], ["Bi", "1f", 0, 0.5, 0.5], ["Sc", "1g", 0.5, 0, 0.5], ["S", "2m", 0.2544, 0, 0.704], ["S", "2n", 0.2855, 0.5, 0.3057]], "relaxed_in": "r²SCAN+rVV10", "starting_structure": "a calculated one from the Alexandria database"}, "ground_state": {"method": "r²SCAN+rVV10", "program": "dft", "energy_above_hull_meV_per_atom": 15, "magnetic_order": "none"}, "notes_on_the_results": {"notes": ["Every transition is moved up by 0.18 eV, which without the coupling would make the least direct gap 1.68 eV, as in HSE06. The coupling narrows r²SCAN's least direct gap by 0.51 eV, to 0.99 eV, which the shift makes 1.17 eV. It narrows r²SCAN's band gap by 0.41 eV, and the same change turns the 1.11 eV in HSE06 into 0.70 eV.", "Some polarisation reaches 1 per μm at 1.29 eV, and at 1.46 eV all of them do, a spread of 0.17 eV. The first polarisation lies at 41° from a and the last at 36° from a, 77° apart.", "Up to 8 eV, the mean ε₂, smoothed by 0.1 eV, has a peak of 17 at 3.6 eV.", "Light of 589 nm lies above the direct gap, so the index there is the real part of a complex one, which we haven't tested and which can change fast with the wavelength. The mean index rises by 0.2326 from 656 to 486 nm, for an Abbe number of 12.8, which doesn't count, since the crystal absorbs at or near those wavelengths.", "Sunlight (AM1.5G) offers 60.8 mA/cm² above the band gap of 0.70 eV, of which a film 500 nm thick on a mirror, with no reflection at its front, absorbs 35.8 by direct transitions. With only the radiative loss of a perfect absorber with that gap, a film's efficiency would be 13.4%. With so indirect a gap a real film also absorbs with a phonon's help, as silicon does, and could be far more efficient.", "Without the coupling, by the same functional and shift, absorption would reach 1 per μm at 1.85 eV, which is 0.74 eV above its band gap of 1.11 eV; the spread between polarisations would be 0.27 eV; at 589 nm the absorption would be 3.4 per μm and the index 3.81; a film's efficiency would be 13.9%."]}, "run_times": {"this_property": ["r²SCAN single point, 2 runs (8 atoms): 14 s (50 k-points) and 26 s (200 k-points) on 4 vCPUs (Intel Xeon).", "r²SCAN single point with band energies, 2 runs (8 atoms, 50 k-points): 18 s (bands at 31 k-points) and 27 s (bands at 117 k-points) on 4 vCPUs (Intel Xeon).", "HSE06 single point with band energies (8 atoms, 80 k-points, bands at 5 k-points): 31 s on 16 vCPUs (Intel Xeon).", "r²SCAN+SOC single point with band energies (8 atoms, 50 k-points, with a search for the band edges over many further k-points): 4 s on 16 vCPUs (AMD EPYC).", "r²SCAN+SOC single point with independent-particle optics (8 atoms, 270 k-points, 2,160-point k-mesh for the optics, 160 bands): 3.5 min on 16 vCPUs (AMD EPYC).", "r²SCAN single point with independent-particle optics (8 atoms, 270 k-points, 2,160-point k-mesh for the optics, 80 bands): 21 s on 16 vCPUs (AMD EPYC).", "r²SCAN single point with independent-particle optics (8 atoms, 96 k-points, 48-point k-mesh for the optics, 80 bands, k·p interpolation between the k-points): 58 s on 4 vCPUs (Intel Xeon).", "Together these used 80 vCPU-minutes."]}}